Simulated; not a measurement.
{"formula": "ScNiRuIn", "space_group": "Pmmm", "property": "plasma frequency and Fermi velocity", "method": {"name": "r²SCAN", "program": "The DFT code and BoltzTraP2 26.3.1", "known_error": "In our tests on 28 metals, its plasma frequencies missed the measured ones by 13% in the median and were mostly too high, most of all in the magnets Fe and FeSn, at 1.7 and 2.6 times the measured."}, "notes": ["BoltzTraP2 interpolated the bands from 498 irreducible k-points. The sums over the Fermi surface are at 300 K, without spin–orbit coupling. The plasma frequency is Drude's, unscreened. All electrons are taken to have one mean free path λ, which isn't calculated. Correlations that make electrons heavier are left out."], "values": {"plasma_frequency_eV": 2.88, "rms_fermi_velocity_1e5_m_per_s": 5.26, "resistivity_times_mean_free_path_1e-16_ohm_m2": 32.1, "lowest_plasma_frequency_eV": 2.56, "highest_plasma_frequency_eV": 3.35, "resistivity_times_mean_free_path_along_best_axis_1e-16_ohm_m2": 24.6, "resistivity_times_mean_free_path_along_worst_axis_1e-16_ohm_m2": 39.3}, "structure": {"cell": {"a": 3.336, "b": 4.247, "c": 4.424}, "sites": [["Sc", "1a", 0, 0, 0], ["Ni", "1d", 0.5, 0, 0.5], ["Ru", "1f", 0.5, 0.5, 0], ["In", "1g", 0, 0.5, 0.5]], "relaxed_in": "r²SCAN", "starting_structure": "a calculated one from the Alexandria database"}, "ground_state": {"method": "r²SCAN", "program": "dft", "energy_above_hull_meV_per_atom": 0, "magnetic_order": "none"}, "notes_on_the_results": {"notes": ["The plasma frequency is 3.35 eV along a, 2.66 along b and 2.56 along c, with a root mean square of 2.88. On their own k-mesh, these sums have 0.18 states per eV and atom at the Fermi level.", "The resistivity times λ is 24.6 × 10⁻¹⁶ Ω m² along a, 36.6 along b and 39.3 along c, with a harmonic mean of 32.1."]}, "run_times": {"this_property": ["r²SCAN single point with band energies, 3 runs (4 atoms, 756 k-points): from 10 s (bands at 200 k-points) to 28 s (bands at 498 k-points) on 4 vCPUs (AMD EPYC), summing to 52 s.", "BoltzTraP2, band interpolation and Boltzmann transport, 2 runs (4 atoms, 4 bands): 6 s (200 irreducible k-points) and 7 s (498 irreducible k-points) on 4 vCPUs (Intel Xeon).", "Together these used 4.3 vCPU-minutes."]}}